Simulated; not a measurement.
{"formula": "Na2HfSi2O7", "space_group": "P-1", "property": "point defect", "of": {"defect": "Cr on Hf's site"}, "method": {"name": "r²SCAN supercell at one k-point, searched from several starting structures in PBEsol, corrected for its size, and set against HSE06's band edges", "program": "VASP 6.6.1, with our DFT code for the band edges and the permittivity, and pydefect 0.10.1 for the correction", "known_error": "Twenty-nine levels of Ti to Cu, nearly all in tetrahedral semiconductors, were 0.2 eV from measured ones on average, but both in gaps of over 3.5 eV were 0.8 too high; formation energies were 0.5 eV off for Schottky and Frenkel pairs, nearly all in halides, and a like calculation of neutral oxygen vacancies was 0.8 eV off."}, "notes": ["Charges from +2 to −2 were calculated, in a supercell of 96 atoms whose images lie 10.6 Å apart. There, at one mean-value k-point, away from Γ, VASP relaxed 33 defect structures with PBEsol, and then, with r²SCAN, the best at each charge that the defect held. A relaxation stops, often at its first step in the second functional, once it is predicted to gain under 4 meV more in the first or 8 meV in the second, and that gain is counted. One that runs out of steps may have up to 50 meV left. The size correction (after Kumagai and Oba) uses a static permittivity of 8.0 to 12.0 by axis.", "Only the nearest neighbours are listed, so longer bonds may be left out.", "The remaining notes are on the crystal's structure and ground state.", "The gap in r²SCAN is typically 20 to 30% too narrow, by our tests."], "caution": "Some of these results are doubtful; see the notes after them.", "values": {"stable_charges": null, "transition_levels": null}, "structure": {"cell": {"a": 5.43, "b": 6.558, "c": 8.839, "alpha": 70.98, "beta": 87.72, "gamma": 86.04}, "sites": [["Na", "2i", 0.2399, 0.3875, 0.1057], ["Na", "2i", 0.2604, 0.1539, 0.5072], ["Hf", "2i", 0.2783, 0.7925, 0.2725], ["Si", "2i", 0.1867, 0.5606, 0.6643], ["Si", "2i", 0.2737, 0.8516, 0.8549], ["O", "2i", 0.0363, 0.0092, 0.7863], ["O", "2i", 0.0978, 0.5062, 0.326], ["O", "2i", 0.2196, 0.6139, 0.8348], ["O", "2i", 0.2167, 0.7804, 0.5138], ["O", "2i", 0.3218, 0.7849, 0.0438], ["O", "2i", 0.3879, 0.3713, 0.6627], ["O", "2i", 0.4738, 0.0701, 0.2463]], "relaxed_in": "r²SCAN", "starting_structure": "a calculated one from the Materials Cloud three-dimensional crystals database, as copied in the data set Massive Atomic Diversity"}, "ground_state": {"method": "r²SCAN", "program": "our DFT code", "energy_above_hull_meV_per_atom": 0, "magnetic_order": "none"}, "notes_on_the_results": {"notes": ["The band edges are HSE06's, by our DFT code, 6.5 eV apart. Aligned by the mean electrostatic potential, HSE06's valence-band top lies 0.79 eV below r²SCAN's, and its conduction-band bottom 0.27 eV above r²SCAN's, whose gap is 5.41 eV with the supercell's settings. These values leave out spin–orbit coupling, which hardly changes the ground state's gap. Unless it is said below, a deep level stays put while those edges move, so its depth changes by that edge's shift.", "The defect's levels aren't settled, since at a charge of 0 a run didn't finish or didn't settle.", "The study goes on without counting those runs of the defect, so none of the numbers below is settled. As the Fermi level rises through the gap, the defect's charge goes from +2 to +1, then 0, then −1, then −2. (+2/+1) lies 0.27 eV above the valence-band top and 6.21 eV below the conduction-band bottom. (+1/0) lies 1.14 eV above the valence-band top and 5.34 eV below the conduction-band bottom. (0/−1) lies 2.33 eV above the valence-band top and 4.15 eV below the conduction-band bottom. (−1/−2) lies 6.20 eV above the valence-band top and 0.28 eV below the conduction-band bottom.", "At a charge of +2, it has 6 O at 1.81 to 1.90 Å, where Hf had 6 O at 2.04 to 2.12 Å. At a charge of +1, with one unpaired electron and 81% of the atoms' spin on one Cr, it has 6 O at 1.82 to 1.95 Å, where Hf had 6 O at 2.04 to 2.12 Å. At a charge of 0, with two unpaired electrons and 93% of the atoms' spin on one Cr, it has 6 O at 1.88 to 2.01 Å, where Hf had 6 O at 2.04 to 2.12 Å. At a charge of −1, with three unpaired electrons and 98% of the atoms' spin on one Cr, it has 6 O at 1.97 to 2.06 Å, where Hf had 6 O at 2.04 to 2.12 Å. At a charge of −2, with four unpaired electrons and 98% of the atoms' spin on one Cr, it has 6 O at 2.02 to 2.42 Å, where Hf had 6 O at 2.04 to 2.12 Å.", "Formation energy, not settled: 0.79 eV with the Fermi level in mid-gap (0.29 eV at the valence-band top and −2.72 eV at the conduction-band bottom), under the conditions of growth that favour the defect most, with chemical potentials, counted from the elements at 0 K, of −4.17 eV for Cr and −9.01 eV for Hf, in equilibrium with solid Na₂CrO₄ from the Materials Project, solid Na₂Si₂O₅ from the Materials Project and solid NaCrSi₂O₆ from the Materials Project. Where the energy is below zero, the defect would form until it had moved the Fermi level.", "At a charge of 0 the defect can capture an electron from the conduction-band bottom, which frees 4.15 eV. Its luminescence isn't settled, since its levels aren't, so these numbers are only for information. The atoms then move, by 2.1 amu^½ Å in mass-weighted distance, and give 1.11 eV to phonons, so the emission peaks at 3.04 eV. Of that relaxation, 0.45 eV is the correction for the cell's size, mostly for the ions' polarisation beyond it. The motion and its forces are only those within the cell. By the forces that set off that motion, the phonons' mean energy is 99 meV, and so the Huang–Rhys factor is 11. That makes the band 0.78 eV wide at half its height in the cold, and 0.80 eV at 300 K. The two states' parabolas cross 2.1 eV up, which is the classical barrier to capture without light. Any error in HSE06's gap passes into these energies.", "At a charge of 0 and −2 at least one starting structure didn't settle, or rearranged the whole cell, and is left out. Where Cr has a partly filled d or f shell, its levels are less sure, since r²SCAN misplaces such a shell. That near the valence-band top, and at so high a charge, (+2/+1) may not lie in the gap at all, given the error of the correction for the cell's size. That near the conduction-band bottom, and at so high a charge, (−1/−2) may not lie in the gap at all, given the error of the correction for the cell's size."]}, "run_times": {"this_property": ["Our DFT code, r²SCAN single point (24 atoms, 45 k-points): 7 s on 16 vCPUs (AMD EPYC).", "Our DFT code, HSE06 single point (24 atoms, 18 k-points): 53 s on 16 vCPUs (AMD EPYC).", "Our DFT code, r²SCAN single point with band energies (24 atoms, 72 k-points, bands at 4 k-points): 9 s on 16 vCPUs (AMD EPYC).", "Our DFT code, r²SCAN DFPT Γ-point phonons, permittivity and Born charges with their ground state (24 atoms, 45 k-points, further k-points of its own for the field's response): 70 s on 16 vCPUs (AMD EPYC).", "pydefect, finite-size charge corrections, 25 runs: 2 to 4 s each on 4 vCPUs, summing to 60 s.", "Its runs, timed or not, include those on the perfect crystal, and any on an element, but not those behind its hull of competing phases."]}}